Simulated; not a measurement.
{"formula": "Cr4OF11", "space_group": "P1", "property": "Bader charges", "method": {"name": "r²SCAN+U (U = 1 eV on Cr), with Bader's analysis of the density", "program": "our DFT code", "known_error": "In our tests on over 100 crystals, our DFT code's and VASP's mean charges of an element differed by 0.01 e in the median, and by about 0.3 e at most, in perchlorates, where our DFT code's match a calculation with all the electrons."}, "notes": ["A Bader charge is not an oxidation state: in a salt it's usually smaller, and in an alloy it also counts how the atoms share the space.", "Our own script averages the atoms' charges, and gives any maximum of the density on a bond between two like atoms of a non-metal or metalloid to those atoms.", "The remaining notes are on the crystal's structure and ground state.", "In our tests on five chlorides and bromides, the gap in r²SCAN with a U was up to 1.5 eV too narrow. We have tested no fluoride, whose gap may be several eV too narrow.", "r²SCAN+U can choose the wrong magnetic order, or give one to a crystal that really has none."], "caution": "The crystal's structure or ground state is in some doubt; see the notes after the results.", "structure": {"cell": {"a": 4.883, "b": 5.219, "c": 7.2, "alpha": 84.87, "beta": 90.08, "gamma": 89.17}, "sites": [["Cr", "1a", 0, 0, 0], ["Cr", "1a", 0.0088, 0.9868, 0.5024], ["Cr", "1a", 0.5084, 0.4866, 0.5024], ["Cr", "1a", 0.5254, 0.4747, 0.0004], ["O", "1a", 0.8239, 0.2988, 0.9364], ["F", "1a", 0.1407, 0.9884, 0.752], ["F", "1a", 0.1892, 0.3053, 0.437], ["F", "1a", 0.2029, 0.6772, 0.0607], ["F", "1a", 0.3241, 0.1704, 0.0697], ["F", "1a", 0.329, 0.8067, 0.4337], ["F", "1a", 0.3792, 0.4891, 0.7527], ["F", "1a", 0.6419, 0.4821, 0.2527], ["F", "1a", 0.6882, 0.1665, 0.5719], ["F", "1a", 0.698, 0.7987, 0.9368], ["F", "1a", 0.8278, 0.6684, 0.5668], ["F", "1a", 0.8755, 0.9841, 0.2521]], "relaxed_in": "r²SCAN+U (U = 1 eV on Cr)", "starting_structure": "a calculated one from the Alexandria database"}, "values": {"mean_charges_e": {"Cr": 2.12, "O": -0.8, "F": -0.7}, "mean_basin_volumes_Å3": {"Cr": 7.3, "O": 13.3, "F": 12.7}}, "ground_state": {"method": "r²SCAN+U", "program": "our DFT code", "energy_above_hull_meV_per_atom": 30, "magnetic_order": "ferromagnetic", "kind_of_order_is_decided_in_this_method": false}, "notes_on_the_results": {"notes": ["The remaining notes are on the crystal's structure and ground state.", "The magnetic order is undecided, since the runs disagree on how the lowest states rank."]}, "run_times": {"this_property": ["Our DFT code, r²SCAN+U single point with Bader charges (16 atoms, 210 k-points, spin-polarised): 76 s on 16 vCPUs (Intel Xeon)."]}}